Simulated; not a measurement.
{"formula": "Sc5Al3", "space_group": "I4/mmm", "property": "magnetic ground state among collinear orders", "method": {"name": "r²SCAN", "program": "dft", "known_error": "On metals with no moment on V to Ni or in an f shell in our tests, it told rightly whether a magnet has a net moment or is an antiferromagnet in 4 of 7, gave moments to 7 of 18 that have no magnetic order, and made weak magnets' moments several times too large. Its competing phases and elements may have used any of our builds. Put on one zero, their energies agreed within 0.13 meV per atom in nine of ten, but about one magnetic run in fifty ended in another state."}, "notes": ["The moments are spins alone, and a site's is that within a sphere whose radius is about 0.4 of its atom's shortest bond.", "A label such as Sc1 counts that element's sites, in the structure's order.", "r²SCAN can give a metal moments that are too large, or that the real one lacks, and can choose the wrong order."], "caution": "Some of these results are doubtful; see the notes after them.", "structure": {"cell": {"a": 4.592, "c": 15.693}, "sites": [["Sc", "2a", 0, 0, 0], ["Sc", "8g", 0, 0.5, 0.1332], ["Al", "2b", 0, 0, 0.5], ["Al", "4e", 0, 0, 0.2479]], "relaxed_in": "r²SCAN", "starting_structure": "a calculated one from the Alexandria database"}, "values": {"magnetic_order": "antiferromagnetic", "kind_of_order_is_decided_in_this_method": true, "net_moment_μB_per_formula_unit": 0.0, "site_moments_μB": {"Sc1": [0.7, -0.7], "Sc2": [0.3, -0.3]}, "list_of_orders": [{"order": "the ground state's order (spins opposed in all of the Sc2–Sc2 pairs at 3.67 Å)", "energy_meV_per_magnetic_atom": -46}, {"order": "parallel spins", "energy_meV_per_magnetic_atom": 0}]}, "ground_state": {"method": "r²SCAN", "program": "dft", "energy_above_hull_meV_per_atom": 41}, "notes_on_the_results": {"notes": ["By their coarse meshes of k-points, the list's energies can be several meV off.", "Spins are parallel out to 6.49 Å, and opposed in all of the Sc1–Sc1 pairs at 8.49 Å and in none at 9.18 Å. That leaves out the Sc atoms with smaller moments. The spins form alternating (001) layers, 7.8 Å apart.", "This is the lowest state found from 27 collinear starts. The list's distances and energies, per magnetic atom, are from rougher runs with fewer k-points, on one structure close to the final one. With the two compared states relaxed and with the full k-points, this state lies 23 meV per magnetic atom below parallel spins. The atoms that count as magnetic here are 1/5 of the Sc."]}}